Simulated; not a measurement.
{"formula": "LaRhTiO6", "space_group": "C2", "property": "effective masses", "method": {"name": "r²SCAN without spin–orbit coupling or phonons, as the bare bands' conductivity masses, averaged over each edge's carriers at 300 K", "program": "The DFT code and BoltzTraP2 26.3.1"}, "notes": ["A carrier's mass is the harmonic mean over directions.", "The distance to the next band is the least at one k-point, among the states within 0.1 eV of the edge.", "A density-of-states mass is that of one band with both spins which would hold as many carriers.", "The moments are held in their order, which a real crystal may have lost at 300 K. Another order, even of nearly the same energy, can halve or double a heavy mass.", "Coordinates of k are in the reciprocal axes of the conventional cell.", "The remaining notes are on the crystal's structure and ground state.", "r²SCAN can choose the wrong magnetic order, or give one to a crystal that really has none."], "caution": "Some of these results are doubtful; see the notes after them.", "values": {"electron_mass_mₑ": 8.3, "electron_masses_by_direction_mₑ": {"at 19° from c": 4.5, "along b": 14, "at 19° from the normal to the bc plane": 15}, "electron_density_of_states_mass_mₑ": 9.3, "effective_density_of_conduction_states_at_300_K_per_cm3": 7.2e+20, "conduction_bottom_at": "zone-boundary point k = (0.5, 0.5, −0.5)", "distance_to_the_next_conduction_band_of_its_spin_eV": 0.0, "distance_to_the_conduction_bottom_of_the_other_spin_eV": 1.92, "hole_mass_mₑ": 6.4, "hole_masses_by_direction_mₑ": {"at 22° from [101]": 4.7, "along b": 6.6, "at 21° from [10−1]": 10}, "hole_density_of_states_mass_mₑ": 7.0, "effective_density_of_valence_states_at_300_K_per_cm3": 4.6e+20, "valence_top_at": "near k = (0.04, 0.72, −0.03)", "distance_to_the_next_valence_band_of_its_spin_eV": 0.09, "distance_to_the_valence_top_of_the_other_spin_eV": 0.18}, "structure": {"cell": {"a": 11.25, "b": 8.708, "c": 5.234, "beta": 114.89}, "sites": [["La", "2a", 0, 0, 0], ["La", "2b", 0, 0.4039, 0.5], ["Rh", "4c", 0.2465, 0.7822, 0.7167], ["Ti", "4c", 0.2255, 0.6261, 0.1942], ["O", "4c", 0.1379, 0.2376, 0.8919], ["O", "4c", 0.143, 0.157, 0.3978], ["O", "4c", 0.1429, 0.462, 0.2809], ["O", "4c", 0.1442, 0.7879, 0.2871], ["O", "4c", 0.1448, 0.6166, 0.7904], ["O", "4c", 0.1483, 0.9359, 0.7801]], "relaxed_in": "r²SCAN", "starting_structure": "a calculated one from the Alexandria database"}, "ground_state": {"method": "r²SCAN", "program": "dft", "energy_above_hull_meV_per_atom": 92, "magnetic_order": "ferromagnetic", "kind_of_order_is_decided_in_this_method": false}, "notes_on_the_results": {"notes": ["HSE06 puts the conduction bottom at zone-boundary point k = (1, 0, −0.5), so the electrons' masses may differ from these.", "HSE06 puts the valence top near k = (0.67, 0, 0.25), so the holes' masses may differ from these.", "The gap of these bands, 0.45 eV, is well under HSE06's, 1.73, but HSE06 can overstate the gaps of such compounds, so either may be the nearer.", "The real crystal may be a metal, without these band edges.", "The remaining notes are on the crystal's structure and ground state.", "The crystal's relaxation began in space group P312 with 9 atoms in the primitive cell, and didn't keep that symmetry.", "The magnetic order is undecided, since an order that lay near or below parallel spins in rougher runs has no final run on this structure.", "Without a U, the gap in r²SCAN of a compound with moments on an open d shell can be several times too narrow.", "The ground state leaves out spin–orbit coupling, which is strong on Rh, and can change or remove the moments, and with them the order and any gap."], "on_the_method": {"known_error": "We have no test on magnets or on bands as narrow as its electrons' and holes', whose masses depend strongly on the functional, and whose real carriers often hop as small polarons."}}, "run_times": {"this_property": ["r²SCAN single point with band energies, 6 runs (18 atoms, 175 k-points, spin-polarised): from 24 s (bands at 2 k-points) to 91 s (bands at 320 k-points) on 16 vCPUs, summing to 5.8 min.", "BoltzTraP2, band interpolation and Boltzmann transport (18 atoms, 9 bands, 386 irreducible k-points): 11 s on 4 vCPUs (AMD EPYC).", "Together these used 94 vCPU-minutes."]}}